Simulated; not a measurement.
{"formula": "Gd2C3", "space_group": "I-43d", "property": "relaxed structure and formation energy", "method": {"name": "r²SCAN", "program": "dft", "known_error": "On alloys and other crystals with few anions or none in our tests, it missed measured formation enthalpies by 0.05 eV per atom and volumes by 1.5% on average. Its competing phases and elements may have used one too. Put on one zero, their energies agreed within 0.13 meV per atom in nine of ten, but about one magnetic run in fifty ended in another state."}, "notes": ["A learned potential took the relaxation's first steps, and DFT finished it. No distortion of lower symmetry was looked for, except any that an order of spins or orbitals brings, so the crystal may be unstable against one.", "The hull is built from a list of measured and predicted phases of these elements, in the same method. Most of those were relaxed by a learned potential and then loosely by DFT, which in a few left the potential's cell as it was.", "The states at the Fermi level are averaged over about 0.1 eV.", "Our list of phases has no other structure of this formula, so none was compared.", "r²SCAN can choose the wrong magnetic order in a metal."], "values": {"formation_energy_eV_per_atom": -0.344, "energy_above_hull_meV_per_atom": 23, "cohesive_energy_eV_per_atom": 6.52, "band_gap_eV": 0.0, "states_at_fermi_level_per_eV_per_atom": 0.13, "unenhanced_sommerfeld_coefficient_mJ_per_K2_per_mol_of_atoms": 0.3, "density_g_per_cm3": 8.02, "volume_Å3_per_atom": 14.52, "magnetic_order": "antiferromagnetic", "kind_of_order_is_decided_in_this_method": true, "net_moment_μB_per_formula_unit": 0.0, "dimensions_of_bonding": 3, "is_polar": false, "nearest_neighbours_Å": {"C–C": 1.33, "Gd–C": 2.55}, "neighbours": {"Gd": "9 C (3 at 2.55, 3 at 2.66 and 3 at 2.85 Å) and 11 Gd (3 at 3.42, 2 at 3.61 and 6 at 3.81 Å)", "C": "1 C at 1.33 Å and 6 Gd (2 at 2.55, 2 at 2.66 and 2 at 2.85 Å)"}, "lowest_mixture_of_other_formulas": [{"formula": "Gd4C7", "space_group": "P2_1/c", "share_of_atoms": 0.55, "formation_energy_eV_per_atom": -0.361, "structure_is_from": "our own calculations"}, {"formula": "Gd4C5", "space_group": "Pbam", "share_of_atoms": 0.45, "formation_energy_eV_per_atom": -0.376, "structure_is_by_analogy": true}], "energy_above_that_mixture_meV_per_atom": 23}, "measured": ["Measured: density 8.02 g/cm³.", "Measured: density 8.024 g/cm³ (X-ray)."], "structure": {"cell": {"a": 8.344}, "sites": [["Gd", "16c", 0.0514, 0.0514, 0.0514], ["C", "24d", 0.2956, 0, 0.25]], "relaxed_in": "r²SCAN", "before_relaxation": {"source": "a calculated one from the Materials Project", "space_group": "I-43d", "cell": {"a": 8.338}, "sites": [["Gd", "16c", 0.0506, 0.0506, 0.0506], ["C", "24d", 0.2951, 0, 0.25]]}}, "notes_on_the_results": {"notes": ["Through its 9 C, Gd shares faces with 11 Gd, edges with 3 Gd, and corners with 6 Gd.", "The formation energy is relative to ferromagnetic hcp Gd and graphite.", "The relaxed crystal is itself among the listed phases, one from the Materials Project, and the Materials Project or the COD lists a sample in its space group.", "It has no gap, as the valence and conduction bands overlap, by at least 0.45 eV."]}, "run_times": {"relaxation_and_ground_state": ["r²SCAN single point (20 atoms, 32 k-points, spin-polarised): 25 s on 4 vCPUs (AMD EPYC).", "r²SCAN single point, 18 runs (spin-polarised): from 12 s to 66 s (both of those: 20 atoms, 6×6×6 k-mesh, light settings) on 16 vCPUs (AMD EPYC), summing to 11 min.", "r²SCAN relaxation, 2 runs (20 atoms, spin-polarised, 5 steps): 25 s (5×5×5 k-mesh) and 26 s (6×6×6 k-mesh) on 16 vCPUs (AMD EPYC).", "r²SCAN single point with band energies, 4 runs (20 atoms, 7×7×7 k-mesh, spin-polarised): from 23 s (bands at 12 k-points) to 73 s (bands at 153 k-points) on 16 vCPUs (AMD EPYC), summing to 2.8 min.", "Together these used 3.9 vCPU-hours."]}}